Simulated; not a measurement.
{"formula": "FeCo3Pt4", "space_group": "Pmma", "property": "orbital make-up of the electronic states", "method": {"name": "r²SCAN, with Löwdin's projections of the states", "program": "our DFT code", "known_error": "In our tests on 61 crystals, our DFT code and VASP agreed within 0.05 eV on a centre and 1 point on a share nine times in ten, but another choice of orbitals often changes a share by 10 to 60% of itself, and typically moves a centre by 0.1 eV, or by 0.3 for an early metal's d and 0.7 for a metal's p."}, "notes": ["Our DFT code projects the states on free atoms' orbitals, made orthogonal by Löwdin's method, and our own script averages over energy, so counts and shares are approximate.", "A shell's centre is the mean energy of the middle 80% of its filled states, over all its element's atoms, and its marks are the means around their 10% and 90% points. Its count includes its share of the bonds, so a formally empty shell has one too.", "Energies are from the Fermi level, and states are counted down to −12 eV. A shell may have gaps between its marks, so its centre is a mean and needn't be a level. Weight in a distant band can pull a mark far out, and the centre too.", "Densities of states are of both spins, and are converged to about 5%, except beside narrow peaks and in dips. Those at the Fermi level are averaged over about 0.1 eV, so beside a steep edge they take in its tail.", "The rest of the states lies in shells that aren't named, such as most elements' outer s, or in no orbital, as between the atoms. Most metals' empty p shells aren't projected on, so their neighbours' counts and shares take in part of that weight.", "These states are calculated without spin–orbit coupling, which would split Pt 5d.", "The remaining notes are on the crystal's structure and ground state.", "r²SCAN puts the magnetic metals Cr, Fe and Co too low in energy beside many of their compounds, so one that has been made can seem unstable, most of all where that element is among its competing phases.", "r²SCAN can give a metal moments that are too large, or that the real one lacks, and can choose the wrong order."], "structure": {"cell": {"a": 8.664, "b": 5.397, "c": 4.62}, "sites": [["Fe", "2a", 0, 0, 0], ["Co", "2b", 0, 0.5, 0], ["Co", "2e", 0.25, 0, 0.3403], ["Co", "2f", 0.25, 0.5, 0.3319], ["Pt", "4h", 0, 0.2517, 0.5], ["Pt", "4k", 0.25, 0.2512, 0.8498]], "relaxed_in": "r²SCAN", "starting_structure": "a calculated one from the Alexandria database"}, "values": {"filled_shells": {"Fe 3d": {"electrons_per_atom": 6.5, "centre_eV": -3.64, "lower_mark_eV": -5.8, "upper_mark_eV": -1.1}, "Co 3d": {"electrons_per_atom": 7.6, "centre_eV": -2.77, "lower_mark_eV": -5.2, "upper_mark_eV": -0.7}, "Pt 5d": {"electrons_per_atom": 9.0, "centre_eV": -3.79, "lower_mark_eV": -6.1, "upper_mark_eV": -1.3}}, "states_at_the_fermi_level_per_eV_per_atom": 0.44, "mean_states_per_eV_per_atom_in_ranges_from_the_fermi_level": {"−1.5 to 0 eV": 1.1, "−0.3 to 0 eV": 0.56, "0 to 0.3 eV": 0.52, "0 to 1.5 eV": 0.95}, "shares_at_the_fermi_level_percent": {"Co 3d": 42, "Pt 5d": 30, "Fe 3d": 7, "the rest": 21}, "states_at_the_fermi_level_per_eV_per_atom_of_its_element": {"Fe 3d": 0.24, "Co 3d": 0.5, "Pt 5d": 0.27}}, "ground_state": {"method": "r²SCAN", "program": "our DFT code", "energy_above_hull_meV_per_atom": 14, "magnetic_order": "ferromagnetic"}, "notes_on_the_results": {"notes": ["Within 1.5 eV of the Fermi level the density of states, per eV and atom and averaged over about 0.1 eV, is highest (1.77) at −1.30 eV. Within 1.5 eV of the Fermi level it is lowest (0.44) at the Fermi level."]}, "run_times": {"this_property": ["Our DFT code, r²SCAN single point with density of states (16 atoms, 224 k-points, 1,344-point k-mesh for the density of states, spin-polarised): 3.8 min on 16 vCPUs (AMD EPYC)."]}}